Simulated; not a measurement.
{"formula": "BaSrMgNbO6", "space_group": "F-43m", "property": "magnetocrystalline anisotropy and orbital moments", "method": {"name": "r²SCAN with spin–orbit coupling, by second variation with a local stand-in for r²SCAN's exchange–correlation kernel in the spins' response", "program": "dft", "known_error": "On 20 ferromagnetic metals in our tests, given their measured structures and orders, it had the measured easy direction for 15 and the anisotropy constant within a factor of two for 10, but another order can reverse its sign."}, "notes": ["These values belong to the calculated collinear order, which may well not be the real one, and another order would have others.", "The finest k-mesh has 343 points, with 83 empty bands and a smearing of 0.1 eV.", "By its cubic symmetry the crystal has no anisotropy of second order.", "The remaining notes are on the crystal's structure and ground state.", "r²SCAN can give a metal moments that are too large, or that the real one lacks, and can choose the wrong order."], "caution": "The crystal's structure or ground state is in some doubt; see the notes after the results.", "values": {"anisotropy_constant_MJ_per_m3": null}, "structure": {"cell": {"a": 8.106}, "sites": [["Ba", "4a", 0, 0, 0], ["Sr", "4b", 0.5, 0.5, 0.5], ["Mg", "4c", 0.25, 0.25, 0.25], ["Nb", "4d", 0.75, 0.75, 0.75], ["O", "24g", 0.5054, 0.25, 0.25]], "relaxed_in": "r²SCAN", "starting_structure": "a calculated one from the Alexandria database"}, "ground_state": {"method": "r²SCAN", "program": "dft", "energy_above_hull_meV_per_atom": 94, "magnetic_order": "ferromagnetic"}, "notes_on_the_results": {"notes": ["None of the figures below is given as a value, since it is an oxide or a halide that comes out as a metal, which is often false and then spoils the anisotropy.", "Spin–orbit coupling is added to the collinear state by second variation. In r²SCAN the spin moments within atomic spheres are Nb −0.04, O 0.17 μB. The net spin moment gives μ₀M = 0.09 T.", "Orbital moments within atomic spheres, in second variation, with the spins along a, and positive where parallel to the atom's spin: O 0.002 μB.", "The remaining notes are on the crystal's structure and ground state.", "The crystal's carriers and moments are those of holes in its anions' p bands. A functional without exact exchange spreads such holes too far, and so can a hybrid on the same symmetric structure. A real crystal would probably trap them, on single anions or in bonds between two, and not be a magnetic metal."]}, "run_times": {"this_property": ["r²SCAN single point with force-theorem magnetic anisotropy (10 atoms, 7×7×7 k-mesh, spin-polarised): 53 s on 4 vCPUs (AMD EPYC)."]}}